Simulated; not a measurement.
{"formula": "Sr2ZrSnO6", "space_group": "P2_1/c", "property": "orbital make-up of the electronic states", "method": {"name": "r²SCAN, with Löwdin's projections of the states", "program": "our DFT code", "known_error": "In our tests on 61 crystals, our DFT code and VASP agreed within 0.05 eV on a centre and 1 point on a share nine times in ten, but another choice of orbitals often changes a share by 10 to 60% of itself, and typically moves a centre by 0.1 eV, or by 0.3 for an early metal's d and 0.7 for a metal's p."}, "notes": ["Our DFT code projects the states on free atoms' orbitals, made orthogonal by Löwdin's method, and our own script averages over energy, so counts and shares are approximate.", "A shell's centre is the mean energy of the middle 80% of its filled states, over all its element's atoms, and its marks are the means around their 10% and 90% points. Its count includes its share of the bonds, so a formally empty shell has one too.", "What a shell has below the lowest energy that is counted, as in the 2s bands of N, O and F, is left out, so its count can be short.", "Energies are from the valence-band top, and states are counted down to −12 eV, or −17 for Sn 5s. A shell may have gaps between its marks, so its centre is a mean and needn't be a level. Weight in a distant band can pull a mark far out, and the centre too.", "The shares of the highest filled and the lowest empty state are means over any states that are degenerate with them. Those within 0.3 eV can differ, since a flatter band nearby can outweigh that state.", "The rest of the states lies in shells that aren't named, such as most elements' outer s, or in no orbital, as between the atoms. Most metals' empty p shells aren't projected on, so their neighbours' counts and shares take in part of that weight.", "The empty d shell of Sr is projected on for the shares, and not for the counts.", "The d shell of Sr is wide enough to take in part of the neighbours' states, so its weight in the filled states can be too high.", "These states are calculated without spin–orbit coupling, which would split Sn 5p.", "The remaining notes are on the crystal's structure and ground state.", "The gap in r²SCAN is typically 20 to 30% too narrow, by our tests."], "structure": {"cell": {"a": 5.761, "b": 5.783, "c": 9.977, "beta": 125.22}, "sites": [["Sr", "4e", 0.2561, 0.026, 0.7504], ["Zr", "2a", 0, 0, 0], ["Sn", "2d", 0.5, 0, 0.5], ["O", "4e", 0.1842, 0.014, 0.2517], ["O", "4e", 0.256, 0.7172, 0.0357], ["O", "4e", 0.3188, 0.22, 0.0352]], "relaxed_in": "r²SCAN", "starting_structure": "a calculated one from the Alexandria database"}, "values": {"filled_shells": {"Zr 4d": {"electrons_per_atom": 1.8, "centre_eV": -2.59, "lower_mark_eV": -4.2, "upper_mark_eV": -1.4}, "Sn 5s": {"electrons_per_atom": 0.6, "centre_eV": -5.93, "lower_mark_eV": -6.5, "upper_mark_eV": -5.3}, "Sn 5p": {"electrons_per_atom": 0.9, "centre_eV": -3.45, "lower_mark_eV": -3.9, "upper_mark_eV": -2.1}, "O 2p": {"electrons_per_atom": 5.1, "centre_eV": -1.54, "lower_mark_eV": -3.8, "upper_mark_eV": -0.3}}, "shares_within_0.3_eV_of_the_valence_band_top_percent": {"O 2p": 95, "Sr 4d": 2, "the rest": 2}, "shares_within_0.3_eV_of_the_conduction_band_bottom_percent": {"Zr 4d": 42, "Sn 5s": 31, "O 2p": 13, "Sr 4d": 1, "the rest": 12}, "shares_of_the_highest_filled_state_percent": {"O 2p": 96, "Sr 4d": 2, "the rest": 2}, "shares_of_the_lowest_empty_state_percent": {"Zr 4d": 42, "Sn 5s": 34, "O 2p": 11, "Sr 4d": 1, "the rest": 13}}, "ground_state": {"method": "r²SCAN", "program": "our DFT code", "energy_above_hull_meV_per_atom": 0, "magnetic_order": "none"}, "run_times": {"this_property": ["Our DFT code, r²SCAN single point with density of states, 2 runs (20 atoms, 75 k-points, 700-point k-mesh for the density of states): 40 to 44 s each on 16 vCPUs (AMD EPYC).", "Of these, the runs added for the analysis of the shells (methods run: r²SCAN) used 12 vCPU-minutes.", "Of these, the runs added for the analysis of the band edges (methods run: r²SCAN) used 11 vCPU-minutes.", "A calculation may also rest on runs that weren't added for it."]}}